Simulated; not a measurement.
{"formula": "C10H8ClMnN3O2", "space_group": "P-1", "property": "magnetic ground state among collinear orders", "method": {"name": "r²SCAN+rVV10", "program": "dft", "known_error": "On insulators without a U in our tests, it told rightly whether a magnet has a net moment or is an antiferromagnet in 124 of 135, missed measured ordered moments by 0.4 μB on average, and gave an order to 9 of 22 that really have none. Its competing phases and elements may have used one too. Put on one zero, their energies agreed within 0.13 meV per atom in nine of ten, but about one magnetic run in fifty ended in another state."}, "notes": ["The moments are spins alone, and a site's is that within a sphere whose radius is about 0.4 of its atom's shortest bond.", "Without a U, the gap in r²SCAN+rVV10 of a compound with moments on an open d shell can be several times too narrow."], "caution": "Some of these results are doubtful; see the notes after them.", "structure": {"cell": {"a": 7.767, "b": 8.437, "c": 9.013, "alpha": 91.5, "beta": 103.46, "gamma": 109.88}, "sites": [["Mn", "2i", 0.057, 0.1976, 0.118], ["C", "2i", 0.0596, 0.2264, 0.4605], ["C", "2i", 0.092, 0.7184, 0.6183], ["C", "2i", 0.1057, 0.2237, 0.6188], ["C", "2i", 0.22, 0.6639, 0.5637], ["C", "2i", 0.2297, 0.4774, 0.0249], ["C", "2i", 0.2566, 0.175, 0.6858], ["C", "2i", 0.2995, 0.1327, 0.4363], ["C", "2i", 0.3306, 0.6287, 0.6929], ["C", "2i", 0.3388, 0.6431, 0.9725], ["C", "2i", 0.357, 0.1303, 0.5935], ["O", "2i", 0.0826, 0.371, 0.9368], ["O", "2i", 0.297, 0.4525, 0.1599], ["N", "2i", 0.1231, 0.7163, 0.7708], ["N", "2i", 0.1541, 0.1791, 0.3701], ["N", "2i", 0.2686, 0.6623, 0.8139], ["H", "2i", 0.0276, 0.2614, 0.6892], ["H", "2i", 0.23, 0.6494, 0.447], ["H", "2i", 0.2928, 0.1694, 0.8086], ["H", "2i", 0.3369, 0.7484, 0.0446], ["H", "2i", 0.37, 0.096, 0.3583], ["H", "2i", 0.4476, 0.5836, 0.7098], ["H", "2i", 0.4767, 0.0929, 0.6423], ["H", "2i", 0.4859, 0.6533, 0.9893], ["Cl", "2i", 0.2379, 0.0241, 0.055]], "relaxed_in": "r²SCAN+rVV10", "starting_structure": "a measured one from the Crystallography Open Database"}, "values": {"magnetic_order": "antiferromagnetic", "kind_of_order_is_decided_in_this_method": true, "net_moment_μB_per_formula_unit": 0.0, "site_moments_μB": {"Mn": [4.2, -4.2]}, "list_of_orders": [{"order": "spins opposed in all of the Mn–Mn pairs at 3.65 Å, none at 5.83 Å, all at 7.77 Å and all at 7.81 Å", "energy_meV_per_magnetic_atom": -0.5}, {"order": "spins opposed in all of the Mn–Mn pairs at 3.65 Å, none at 5.83 Å, none at 7.77 Å and all at 7.81 Å", "energy_meV_per_magnetic_atom": -0.5}, {"order": "spins opposed in all of the Mn–Mn pairs at 3.65 Å, all at 5.83 Å, all at 7.77 Å and all at 7.81 Å", "energy_meV_per_magnetic_atom": -0.5}, {"order": "the ground state's order (spins opposed in all of the Mn–Mn pairs at 3.65 Å, all at 5.83 Å, none at 7.77 Å and all at 7.81 Å)", "energy_meV_per_magnetic_atom": -0.5}, {"order": "parallel spins", "energy_meV_per_magnetic_atom": 0}]}, "ground_state": {"method": "r²SCAN+rVV10", "program": "dft", "energy_above_hull_meV_per_atom": 226}, "notes_on_the_results": {"notes": ["By their coarse meshes of k-points, the list's energies can be several meV off.", "The lowest orders that were compared lie within 1 meV per magnetic atom of each other, so in this method the crystal would order only below about 10 K, if at all, unless other pairs of spins couple more strongly.", "Its volume ends 6% smaller than in the measured structure from which it began. The calculation leaves out thermal and zero-point expansion.", "Spins are opposed in all of the Mn–Mn pairs at 3.63 Å. The spins form alternating (010) layers, 3.1 to 4.8 Å apart.", "This is the lowest state found from 16 collinear starts. The list's distances and energies, per Mn, are from rougher runs with fewer k-points, on the structure relaxed from parallel spins. With the two compared states relaxed and with the full k-points, this state lies 0.7 meV per Mn below parallel spins. The order that is lowest in the list has no final run to set against this one, so the pattern of the opposed spins is in doubt. The list leaves out further states, from −0.4 up."]}}